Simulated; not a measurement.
{"formula": "Sr2PtAu3Zn4", "space_group": "P-4m2", "property": "orbital make-up of the electronic states", "method": {"name": "r²SCAN, with Löwdin's projections of the states", "program": "our DFT code", "known_error": "In our tests on 61 crystals, our DFT code and VASP agreed within 0.05 eV on a centre and 1 point on a share nine times in ten, but another choice of orbitals often changes a share by 10 to 60% of itself, and typically moves a centre by 0.1 eV, or by 0.3 for an early metal's d and 0.7 for a metal's p."}, "notes": ["Our DFT code projects the states on free atoms' orbitals, made orthogonal by Löwdin's method, and our own script averages over energy, so counts and shares are approximate.", "A shell's centre is the mean energy of the middle 80% of its filled states, over all its element's atoms, and its marks are the means around their 10% and 90% points. Its count includes its share of the bonds, so a formally empty shell has one too.", "In our tests against measurement (in arXiv:1505.05245 and arXiv:2007.11150), r²SCAN put the d states of Zn and Cd 1.6 to 3.2 eV too high.", "Energies are from the Fermi level, and states are counted down to −12 eV, or −17 for Zn 3d. A shell may have gaps between its marks, so its centre is a mean and needn't be a level. Weight in a distant band can pull a mark far out, and the centre too.", "Densities of states are of both spins, and are converged to about 5%, except beside narrow peaks and in dips. Those at the Fermi level are averaged over about 0.1 eV, so beside a steep edge they take in its tail.", "The empty d shell of Sr is projected on for the shares, and not for the counts.", "The d shell of Sr is wide enough to take in part of the neighbours' states, so its weight at the Fermi level can be too high.", "These states are calculated without spin–orbit coupling, which would split Au 5d and Pt 5d."], "caution": "Some of these results are doubtful; see the notes after them.", "structure": {"cell": {"a": 4.532, "c": 10.142}, "sites": [["Sr", "2g", 0, 0.5, 0.2406], ["Pt", "1a", 0, 0, 0], ["Au", "1b", 0.5, 0.5, 0], ["Au", "2g", 0, 0.5, 0.6282], ["Zn", "1c", 0.5, 0.5, 0.5], ["Zn", "1d", 0, 0, 0.5], ["Zn", "2g", 0, 0.5, 0.8811]], "relaxed_in": "r²SCAN", "starting_structure": "a calculated one from the Alexandria database"}, "values": {"filled_shells": {"Pt 5d": {"electrons_per_atom": 9.5, "centre_eV": -2.89, "lower_mark_eV": -4.8, "upper_mark_eV": -1.8}, "Au 5d": {"electrons_per_atom": 9.8, "centre_eV": -4.94, "lower_mark_eV": -6.5, "upper_mark_eV": -4.0}, "Zn 3d": {"electrons_per_atom": 10.0, "centre_eV": -7.48, "lower_mark_eV": -7.7, "upper_mark_eV": -6.7}}, "states_at_the_fermi_level_per_eV_per_atom": 0.41, "mean_states_per_eV_per_atom_in_ranges_from_the_fermi_level": {"−1.5 to 0 eV": 0.31, "−0.3 to 0 eV": 0.4, "0 to 0.3 eV": 0.45, "0 to 1.5 eV": 0.44}, "shares_at_the_fermi_level_percent": {"Sr 4d": 25, "Pt 5d": 6, "Au 5d": 4, "Zn 3d": 1, "the rest": 64}, "states_at_the_fermi_level_per_eV_per_atom_of_its_element": {"Sr 4d": 0.51, "Pt 5d": 0.27, "Au 5d": 0.06, "Zn 3d": 0.006}}, "ground_state": {"method": "r²SCAN", "program": "our DFT code", "energy_above_hull_meV_per_atom": 31, "magnetic_order": "none"}, "notes_on_the_results": {"notes": ["Within 1.5 eV of the Fermi level the density of states, per eV and atom and averaged over about 0.1 eV, is highest (0.49) at +0.85 eV. Within 1.5 eV of the Fermi level it is lowest (0.24) at −1.10 eV.", "The rest of the states lies in shells that aren't named, such as most elements' outer s, or in no orbital, as between the atoms. At the Fermi level it is so large that the named shells are a poor description. Most metals' empty p shells aren't projected on, so their neighbours' counts and shares take in part of that weight."]}, "run_times": {"this_property": ["Our DFT code, r²SCAN single point with density of states, 2 runs (10 atoms, 256 k-points, 1,575-point k-mesh for the density of states): 36 s each on 16 vCPUs (AMD EPYC).", "Of these, the runs added for the analysis of the shells (methods run: r²SCAN) used 9.6 vCPU-minutes.", "Of these, the runs added for the analysis of the Fermi level (methods run: r²SCAN) used 9.6 vCPU-minutes.", "A calculation may also rest on runs that weren't added for it."]}}